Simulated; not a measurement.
{"formula": "Rb3V2Cl2F5", "space_group": "I4/mmm", "property": "refractive index and optical absorption", "method": {"name": "r²SCAN+U by independent particles, moved to HSE06's gap, without excitons, local fields, phonons or spin–orbit coupling", "program": "dft", "known_error": "We have no test on magnets, and in our tests on 54 other crystals with direct gaps over 1.2 eV, it missed the refractive index measured below the gap by 3% on average."}, "notes": ["In a magnet one shift for all transitions is crude, and those within an ion's own shell, which colour many such crystals, are missing.", "The onsets share the error of HSE06's gap. In our tests on 44 magnetic insulators of 3d metals, HSE06 missed the measured gap, mostly an edge of absorption, by 0.7 eV on average, and was usually too wide.", "The remaining notes are on the crystal's structure and ground state.", "In our tests on five chlorides and bromides, the gap in r²SCAN with a U was up to 1.5 eV too narrow. We have tested no fluoride, whose gap may be several eV too narrow.", "r²SCAN+U can choose the wrong magnetic order, or give one to a crystal that really has none."], "values": {"refractive_index_at_long_wavelengths": 1.59, "electronic_permittivity": 2.54, "refractive_index_at_589_nm": 1.61, "refractive_index_at_589_nm_by_polarisation": {"across c": 1.59, "along c": 1.63}, "birefringence_at_long_wavelengths": 0.034, "birefringence_at_589_nm": 0.037, "abbe_number": 61, "onset_of_direct_absorption_at_1_per_μm_eV": 5.6, "onset_above_band_gap_eV": 1.11, "onset_of_direct_absorption_at_10_per_μm_eV": 5.93, "direct_absorption_at_589_nm_per_μm": 0, "efficiency_of_an_ideal_solar_cell_0.5_μm_thick_by_direct_absorption_percent": 0.0}, "structure": {"cell": {"a": 4.317, "c": 24.092}, "sites": [["Rb", "2a", 0, 0, 0], ["Rb", "4e", 0, 0, 0.1689], ["V", "4e", 0, 0, 0.4141], ["Cl", "4e", 0, 0, 0.3097], ["F", "2b", 0, 0, 0.5], ["F", "8g", 0, 0.5, 0.0837]], "relaxed_in": "r²SCAN+U (U = 1 eV on V)", "starting_structure": "a calculated one from the Alexandria database"}, "ground_state": {"method": "r²SCAN+U", "program": "dft", "energy_above_hull_meV_per_atom": 28, "magnetic_order": "antiferromagnetic"}, "notes_on_the_results": {"notes": ["Every transition is moved up by 0.90 eV, which makes the least direct gap 4.50 eV, as in HSE06. That is also its band gap.", "The transition across r²SCAN+U's least direct gap is forbidden or nearly so: its Kane energy 2|p|²/m is under 0.01 eV. No transition at that point up to 3.0 eV higher has a mean Kane energy of 1 eV.", "Direct absorption that is under 1 per μm, but can still matter in a thick piece, begins at the least direct gap of 4.50 eV.", "The polarisations' onsets lie close together: their spread, from where one reaches 1 per μm to where all do, is 0.08 eV.", "Up to 11 eV, the mean ε₂, smoothed by 0.1 eV, has peaks of 0.52 at 5.9 eV, 0.32 at 7.1 eV, 2.2 at 9.6 eV and 4.3 at 10.6 eV."]}, "run_times": {"this_property": ["HSE06 single point with band energies (24 atoms, 15 k-points, bands at 6 k-points, spin-polarised): 19 s on 16 vCPUs (AMD EPYC).", "r²SCAN+U single point with independent-particle optics (24 atoms, 100 k-points, 210 bands, k·p interpolation between the k-points, spin-polarised): 48 s on 16 vCPUs (AMD EPYC).", "r²SCAN+U single point with independent-particle optics (24 atoms, 100 k-points, 1 k-point for the optics, 68 empty bands, spin-polarised): 94 s on 16 vCPUs (Intel Xeon).", "Together these used 43 vCPU-minutes."]}}